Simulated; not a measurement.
{"material": "amorphous Ge₃₆Si₅Se₅₉", "family": "infrared chalcogenide glasses", "design": {"base": "Se", "second": "Ge", "second_percent": 36, "third": "Si", "third_percent": 5, "fourth": null, "fourth_percent": 0}, "nominal_atomic_percent": {"Ge": 36.0, "Se": 59.0, "Si": 5.0}, "method": "One cell of this glass, which learned potentials quenched from the melt and DFT then relaxed. One cell's values scatter about the glass's. The melts were cooled under a load, which was chosen to bring six trial glasses near their measured densities. So fast a quench leaves more disorder than a real glass has, and the composition may really crystallise or unmix. VASP then calculated the cells in r²SCAN+rVV10 at one k-point, without spin. A cell counts as relaxed if no force is over 0.15 eV/Å. A learned potential proposes how the ions follow a strain or a field, and directions in which it slides are pinned. That can leave one cell's modulus a fifth too high. The moduli are Voigt's averages, an upper bound. Neighbours are counted within 0.4 Å of the sum of their covalent radii but not across four-membered rings, and their means are over the atoms. The mean bond length averages each kind of bond's median. The formation energy is from the elements' crystals and molecules, whose runs had their own cutoff and k-meshes, with no correction. The electrons' responses are plain r²SCAN's. The spectrum is of independent electrons on a finer mesh, with the empty bands raised by HSE06's shift. Tauc's line is fitted where α is 100,000 to 400,000 per cm. The index is at 1550 nm, from that spectrum alone. The index leaves out the defects' absorption, below the Tauc gap or under 0.25 eV in r²SCAN. A nearly gapless cell's index can be a fifth from the others'.", "check_against_measurements": {"summary": "Against measurements on chalcogenide films and glasses, this method's mean error, and its root-mean-square error in a change, were: density 3% low and 4% (32 cases, and 1 with no value); Young's modulus 14% low and 20% (32 cases); index 7% high and 11% (18 cases); dielectric constant κ 4% high and 24% (8 cases, and 2 with no value); Tauc gap 22% low and 29% (27 cases). Over amorphous materials of all sorts, they were 1% high and 2% for 50 bond lengths, and 1% high and 13% for 53 coordination numbers. Between like materials the Tauc gap did no better than predicting no change. There were too few cases to judge dielectric constant κ. No formation energy or thermal conductivity was compared.", "properties": {"density": {"bar": "met", "least_change_taken_as_resolved": "10%"}, "Young's modulus": {"bar": "missed, with an error in a change of 20%, against a bar of 13% and 44% for predicting no change", "least_change_taken_as_resolved": "22%"}, "refractive index": {"bar": "missed, with an error in a change of 11%, against a bar of 3.5% and 22% for predicting no change", "least_change_taken_as_resolved": "13%"}, "mean bond length": {"bar": "missed, with an error in a change of 2.7% among films, against a bar of 2% and 22% for predicting no change", "least_change_taken_as_resolved": "4%"}, "mean coordination number": {"bar": "missed, with an error in a change of 13% (15% among films), against a bar of 10% and 69% for predicting no change", "least_change_taken_as_resolved": "17%"}}, "failed": {"Tauc gap, between like materials": "an error in a change of 29%, against a bar of 9% and 24% for predicting no change"}}, "atoms_in_the_cell": {"Ge": 36, "Se": 59, "Si": 5}, "density_g_per_cm3": 4.394, "youngs_modulus_gpa": 19.649, "mean_coordination": 2.72, "mean_bond_length_angstrom": 2.434, "formation_energy_ev_per_atom": -0.197, "static_dielectric_constant": 14.472, "refractive_index": 2.827, "tauc_gap_ev": 1.507, "bulk_modulus_gpa": 16.193, "shear_modulus_gpa": 7.57, "electronic_dielectric_constant": 7.536, "hse06_gap_between_levels_at_gamma_ev": 1.419, "failures": [], "structure_from_the_learned_potential": {"cubic_cell_side_angstrom": 13.981, "positions_angstrom": {"Ge": [[5.463, 2.817, 3.859], [11.082, 12.97, 10.06], [9.048, 8.144, 0.003], [3.598, 11.592, 1.056], [0.227, 7.53, 0.194], [5.62, 0.276, 13.454], [6.479, 1.663, 7.085], [12.636, 11.608, 11.584], [12.737, 3.911, 0.082], [11.693, 0.714, 2.667], [8.623, 12.543, 12.48], [6.063, 7.227, 6.947], [7.634, 4.665, 0.835], [12.459, 6.223, 11.433], [3.048, 0.391, 6.581], [10.504, 3.677, 7.9], [5.918, 2.591, 12.461], [0.99, 3.074, 6.561], [3.312, 9.5, 6.662], [11.286, 0.695, 12.981], [5.011, 9.015, 3.17], [6.061, 6.212, 11.732], [4.567, 5.779, 3.463], [0.193, 11.572, 13.675], [8.771, 4.344, 4.402], [13.433, 10.474, 5.48], [13.624, 11.712, 8.238], [2.273, 3.749, 11.816], [1.243, 9.239, 2.638], [2.567, 2.72, 9.412], [9.592, 2.072, 4.839], [2.524, 5.94, 7.541], [5.046, 0.129, 9.777], [6.727, 12.306, 2.561], [12.152, 4.918, 4.289], [9.93, 11.776, 5.08]], "Se": [[5.678, 10.43, 1.051], [11.541, 9.442, 11.599], [11.948, 2.411, 4.697], [2.65, 0.243, 9.243], [12.233, 11.721, 3.937], [6.197, 13.292, 7.932], [2.47, 11.178, 3.149], [2.31, 7.511, 1.406], [2.706, 1.374, 12.5], [3.412, 3.067, 7.069], [9.315, 11.56, 9.294], [10.839, 12.594, 13.957], [13.275, 9.678, 1.156], [7.952, 9.827, 12.462], [7.136, 7.719, 3.419], [5.879, 10.67, 4.877], [6.482, 4.619, 5.136], [12.46, 6.117, 1.009], [5.444, 12.682, 11.646], [6.514, 2.775, 1.742], [8.105, 3.522, 12.762], [0.468, 13.425, 1.238], [0.35, 8.417, 4.646], [9.966, 0.922, 11.004], [4.335, 8.076, 11.779], [0.252, 3.163, 8.8], [9.119, 1.561, 7.089], [3.852, 7.05, 5.614], [12.348, 13.715, 8.209], [0.679, 11.342, 10.288], [3.286, 3.672, 3.681], [6.773, 6.851, 0.173], [10.87, 2.426, 0.639], [5.877, 0.752, 4.815], [5.898, 2.332, 10.092], [8.578, 8.18, 9.328], [2.432, 10.91, 13.092], [12.787, 3.899, 11.698], [5.38, 9.44, 8.244], [0.386, 5.093, 5.474], [2.068, 8.327, 8.645], [11.903, 6.441, 9.137], [7.714, 13.749, 0.447], [8.893, 10.932, 2.776], [12.389, 9.823, 7.492], [9.453, 9.392, 5.897], [8.606, 4.551, 9.24], [0.694, 3.018, 1.08], [0.813, 0.962, 5.628], [9.493, 5.187, 2.265], [9.297, 0.409, 3.279], [1.298, 11.715, 6.52], [10.182, 5.478, 5.976], [13.435, 0.83, 11.974], [4.475, 4.463, 12.876], [4.1, 13.897, 1.321], [10.092, 6.345, 12.258], [0.519, 7.457, 11.85], [4.862, 5.908, 8.853]], "Si": [[0.852, 1.13, 13.745], [9.459, 9.794, 10.718], [4.167, 7.986, 9.558], [9.738, 6.352, 9.935], [7.872, 9.596, 4.366]]}}, "structure_relaxed_by_dft": {"cubic_cell_side_angstrom": 14.098, "positions_angstrom": {"Ge": [[5.532, 2.994, 3.997], [11.238, 12.884, 10.326], [9.075, 7.938, 13.845], [3.559, 11.76, 1.093], [0.368, 7.409, 0.146], [5.581, 0.271, 13.57], [6.633, 1.783, 7.219], [12.73, 11.405, 11.853], [12.772, 3.947, 13.991], [11.833, 0.493, 2.822], [8.889, 12.598, 12.707], [6.126, 8.333, 6.454], [7.579, 4.628, 0.808], [12.47, 6.34, 11.693], [3.235, 0.472, 6.665], [10.916, 4.177, 7.931], [5.759, 2.591, 12.65], [1.056, 3.066, 6.64], [2.856, 9.625, 6.783], [11.482, 0.578, 13.35], [5.158, 9.05, 2.956], [6.019, 6.129, 11.764], [4.833, 5.958, 3.506], [0.002, 12.152, 0.108], [8.965, 4.314, 4.368], [13.496, 10.603, 5.569], [13.675, 11.764, 8.442], [2.094, 3.692, 12.096], [1.195, 9.189, 2.671], [2.445, 2.664, 9.629], [9.673, 2.006, 4.962], [2.979, 6.035, 7.352], [4.998, 0.175, 9.918], [6.793, 12.578, 2.438], [12.52, 4.477, 4.092], [10.036, 11.96, 5.027]], "Se": [[5.72, 10.673, 0.987], [11.611, 9.32, 11.115], [12.079, 2.077, 4.941], [2.633, 0.179, 9.417], [12.378, 11.797, 3.897], [6.182, 13.538, 8.04], [2.565, 11.072, 3.201], [2.24, 7.309, 1.677], [2.696, 1.334, 12.779], [3.433, 3.062, 7.318], [9.247, 11.778, 9.496], [10.871, 12.667, 0.308], [13.512, 9.479, 1.114], [8.114, 9.889, 12.543], [7.38, 7.845, 3.176], [5.989, 10.541, 4.905], [6.701, 4.76, 5.206], [12.422, 6.184, 0.703], [5.452, 12.817, 11.757], [6.538, 2.757, 1.851], [8.0, 3.405, 12.895], [0.851, 14.019, 1.923], [0.362, 8.554, 4.81], [10.193, 0.769, 11.343], [4.613, 8.228, 11.694], [0.168, 2.986, 8.822], [9.124, 1.376, 7.133], [3.918, 7.426, 5.37], [12.417, 13.769, 8.447], [0.624, 11.233, 10.416], [3.406, 3.943, 3.869], [6.659, 6.778, 0.106], [11.096, 2.395, 0.79], [5.826, 0.897, 4.949], [5.8, 2.392, 10.272], [8.464, 8.304, 9.249], [2.26, 11.374, 13.331], [12.718, 3.805, 11.688], [5.052, 9.877, 8.261], [0.292, 5.078, 5.663], [2.05, 8.136, 8.726], [11.778, 6.386, 9.062], [7.737, 13.914, 0.421], [8.99, 11.156, 2.732], [12.398, 9.948, 7.561], [9.549, 9.523, 5.841], [8.656, 4.657, 8.855], [0.739, 3.44, 0.941], [1.141, 1.122, 5.378], [9.471, 5.16, 2.169], [9.346, 0.422, 3.296], [1.183, 11.902, 6.653], [10.603, 5.558, 5.585], [13.731, 0.488, 12.569], [4.328, 4.475, 13.076], [4.216, 14.05, 1.435], [9.668, 6.181, 12.117], [1.025, 7.115, 12.093], [5.13, 6.14, 8.665]], "Si": [[0.993, 1.279, 0.193], [9.452, 9.824, 10.661], [4.267, 8.066, 9.49], [9.615, 6.432, 9.84], [8.068, 9.688, 4.219]]}}, "run_times": ["melt and quench on a learned NEP in LAMMPS, and an anneal on PET-MAD-S 1.6, 6 runs (100 atoms): 1,373 to 1,543 s each on 4 vCPUs (AMD EPYC).", "r²SCAN+rVV10 relaxation in VASP, 6 runs (100 atoms): 387 to 2,736 s each on 16 vCPUs (AMD EPYC, Intel Xeon).", "r²SCAN response to a field in VASP, 4 runs (100 atoms): 1,198 to 2,202 s each on 16 vCPUs (AMD EPYC, Intel Xeon).", "r²SCAN+rVV10 force constants in VASP, 4 runs (100 atoms): 414 to 1,277 s each on 16 vCPUs (AMD EPYC, Intel Xeon).", "r²SCAN+rVV10 elastic constants in VASP, 6 runs (100 atoms): 524 to 1,778 s each on 16 vCPUs (AMD EPYC, Intel Xeon).", "HSE06 levels in VASP, 4 runs (100 atoms): 163 to 257 s each on 16 vCPUs (AMD EPYC, Intel Xeon).", "r²SCAN optical spectrum in VASP, 4 runs (100 atoms): 541 to 1,480 s each on 16 vCPUs (AMD EPYC)."]}